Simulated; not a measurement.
{"formula": "Cs2YP2S7", "space_group": "C2", "property": "relaxed structure and formation energy", "method": {"name": "r²SCAN+rVV10", "program": "dft"}, "notes": ["A learned potential took the relaxation's first steps, and DFT finished it. No distortion of lower symmetry was looked for, except any that an order of spins or orbitals brings, so the crystal may be unstable against one.", "The hull is built from a list of measured and predicted phases of these elements, in the same method. Most of those were relaxed by a learned potential and then loosely by DFT, which in a few left the potential's cell as it was.", "In our tests the cohesive energies of 22 transition metals missed by 0.4 eV per atom on average, and a compound carries its elements' errors in proportion.", "A label such as Cs1 counts that element's sites, in the structure's order.", "Our list of phases has no other structure of this formula, so none was compared.", "The gap in r²SCAN+rVV10 is typically 20 to 30% too narrow, by our tests."], "structure": {"cell": {"a": 20.609, "b": 6.859, "c": 9.673, "beta": 110.07}, "sites": [["Cs", "4c", 0.0285, 0, 0.2645], ["Cs", "4c", 0.206, 0.4941, 0.3489], ["Y", "4c", 0.1554, 0.5184, 0.8428], ["P", "4c", 0.0508, 0.5004, 0.4836], ["P", "4c", 0.1644, 0.979, 0.0452], ["S", "4c", 0.0268, 0.498, 0.2657], ["S", "4c", 0.101, 0.7436, 0.5906], ["S", "4c", 0.1027, 0.2653, 0.5979], ["S", "4c", 0.1004, 0.7451, 0.0184], ["S", "4c", 0.1079, 0.2294, -0.0026], ["S", "4c", 0.2235, 0.9224, 0.917], ["S", "4c", 0.2325, 0.9921, 0.2573]], "relaxed_in": "r²SCAN+rVV10", "before_relaxation": {"source": "a guess, made by putting other elements into another crystal's structure, and relaxing or resizing it with learned potentials", "space_group": "C2", "cell": {"a": 21.475, "b": 6.877, "c": 9.838, "beta": 110.78}, "sites": [["Cs", "4c", 0.0242, 0, 0.2641], ["Cs", "4c", 0.2043, 0.4875, 0.3433], ["Y", "4c", 0.1584, 0.5182, 0.8452], ["P", "4c", 0.0508, 0.5027, 0.4903], ["P", "4c", 0.1669, 0.9803, 0.045], ["S", "4c", 0.0338, 0.4993, 0.2779], ["S", "4c", 0.099, 0.7445, 0.5994], ["S", "4c", 0.1007, 0.2691, 0.6065], ["S", "4c", 0.1052, 0.746, 0.0182], ["S", "4c", 0.1128, 0.2314, 0.001], ["S", "4c", 0.2222, 0.9287, 0.9161], ["S", "4c", 0.2351, 0.9893, 0.2538]]}}, "values": {"formation_energy_eV_per_atom": -1.257, "energy_above_hull_meV_per_atom": 0, "cohesive_energy_eV_per_atom": 4.13, "band_gap_eV": 2.57, "gap_is_direct": true, "least_direct_gap_eV": 2.57, "density_g_per_cm3": 3.32, "volume_Å3_per_atom": 26.76, "magnetic_order": "none", "dimensions_of_bonding": 3, "is_polar": true, "nearest_neighbours_Å": {"P–S": 1.99, "Y–S": 2.78, "Cs–S": 3.4}, "neighbours": {"Cs1": "11 S at 3.42 to 4.23 Å [1 more S at 4.91 Å]", "Cs2": "11 S at 3.40 to 4.23 Å", "Y": "8 S (7 at 2.78 to 3.08 and 1 at 3.54 Å)", "P1": "3 S (1 at 1.99, 1 at 2.04 and 1 at 2.05 Å) and 1 P at 2.22 Å", "P2": "4 S (2 at 2.04 and 2 at 2.05 Å)", "S1": "1 P at 1.99 Å, 3 Cs (1 at 3.42, 1 at 3.44 and 1 at 3.50 Å) and 1 Y at 3.54 Å", "S2 and S3": "1 P at 2.04 to 2.05 Å, 1 Y at 2.78 to 2.84 Å and 4 Cs at 3.47 to 4.23 Å", "S4 and S5": "1 P at 2.04 Å, 1 Y at 2.81 to 2.85 Å and 3 Cs at 3.45 to 3.84 Å", "S6": "1 P at 2.05 Å, 2 Y at 2.84 and 3.08 Å and 1 Cs at 3.40 Å", "S7": "1 P at 2.05 Å, 1 Y at 2.80 Å and 4 Cs (3 at 3.58 to 3.64 and 1 at 4.23 Å)"}, "shortest_distances_of_other_pairs_Å": {"Y–P": 3.41, "Cs–P": 3.84}, "lowest_mixture_of_other_formulas": [{"formula": "Cs3YP2S8", "space_group": "P2_1/c", "share_of_atoms": 0.642, "formation_energy_eV_per_atom": -1.3, "structure_is_by_analogy": true}, {"formula": "CsYP2S7", "space_group": "P2_1/c", "share_of_atoms": 0.183, "formation_energy_eV_per_atom": -1.088, "structure_is_by_analogy": true}, {"formula": "Cs3Y5P6S24", "space_group": "Cc", "share_of_atoms": 0.158, "formation_energy_eV_per_atom": -1.268, "structure_is_by_analogy": true}, {"formula": "P", "share_of_atoms": 0.017}], "energy_above_that_mixture_meV_per_atom": -23}, "notes_on_the_results": {"notes": ["Through its 8 S, Y shares edges with 3 P, and corners with 2 Y and 2 P. Through its 3 S, P1 shares an edge with 1 Y, and a corner with 1 Y. Through its 4 S, P2 shares edges with 2 Y, and a corner with 1 Y. That count leaves out Cs.", "The formation energy is relative to bcc Cs, hcp Y (ferromagnetic in r²SCAN+rVV10, unlike the real metal; the moments lower that metal by about 40 meV per Y atom), black P (measured enthalpies usually start from red P or else from white P, which lies higher) and orthorhombic S₈.", "No moments survive from a start with parallel spins.", "The band gap is direct, at a point near k = (0.43, 0, −0.49). Here k is in the reciprocal axes of the conventional cell."], "on_the_method": {"known_error": "On compounds with a large volume per atom in our tests, it missed measured formation enthalpies by 0.06 eV per atom and volumes by 1.7% on average. Its competing phases and elements may have used any of our builds. Put on one zero, their energies agreed within 0.13 meV per atom in nine of ten, but about one magnetic run in fifty ended in another state."}}, "run_times": {"relaxation_and_ground_state": ["The learned potential PET-MAD, first guess at the structure, which DFT may not use (24 atoms): 19 s on 4 vCPUs (AMD EPYC).", "r²SCAN+rVV10 single point, 2 runs (24 atoms): 17 s (16 k-points, spin-polarised) and 23 s (64 k-points) on 16 vCPUs (Intel Xeon).", "r²SCAN+rVV10 relaxation (24 atoms, 16 k-points, 8 steps): 28 s on 16 vCPUs (Intel Xeon).", "r²SCAN+rVV10 single point with band energies, 3 runs (24 atoms, 16 k-points): from 28 s (bands at 48 k-points) to 33 s (bands at 40 k-points) on 16 vCPUs (Intel Xeon), summing to 92 s.", "Together these used 44 vCPU-minutes."]}}